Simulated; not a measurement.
{"step": "Al(CH3)3Cl* → Al(CH3)2Cl* + CH3*", "face": "Al₃Ti(110)", "about": "Part of a network of reactions for the thermal atomic layer deposition of Al3Ti on itself. The slab was cut from the crystal at rev-vdW-DF2's lattice (a = 3.833, c = 8.610 Å), and is 8.1 Å thick, with its lowest 57% of atoms held and Al outermost. In rev-vdW-DF2 it had the lowest surface energy of 23 endings of 9 low-index faces that aren't polar, each in its smallest cell, at chemical potentials midway between those of the film's equilibria with its two neighbouring solids. In rev-vdW-DF2's tests of this slab with Cl, CO and an adatom, a finer k-mesh than the energies' moved an energy of adsorption by up to 0.03 eV (1.9%), a wider cell (where the site was the same) by 0.007 eV (0.5%), and more held layers by 0.07 eV (4.5%), where the percentages are of those energies' mean size.", "method": "Plane-wave PAW DFT in our DFT code. rev-vdW-DF2 made the structures and vibrations, from starts that learned potentials proposed, and r²SCAN+rVV10, optB88-vdW and RPBE are single points on those structures. optB88-vdW is close kin to rev-vdW-DF2, so their agreement shows little, and RPBE has no dispersion, so it binds large fragments too weakly. A star marks what is adsorbed. Each fragment is alone in its cell on a clean face, where a film that grows is crowded and rough. Energies are electronic, with no zero-point energy unless they say so. The slab is Al66Ti18, with its lowest 48 atoms held, in a cell of 1.40 nm² by 27.5 Å, with a dipole correction. Its k-mesh is 2×2 shifted for structures and 3×3 shifted for energies, which are extrapolated from a Gaussian smearing of 0.2 eV. Each energy had a search for lower electronic states. rev-vdW-DF2's also tested for a magnet, and the other methods have spin only where it found one. Wavenumbers are with the slab held still, so by the reduced mass the stretch of a bond to one of its atoms is too low, by up to about half where that atom is much the lighter. Reactants and products are each at their lowest found, and apart, from runs that aren't among those timed here. For a metal complex that any cycle doses, a whole silane, H2, O2, O3 and N2O, that is only among the forms in which it lands from the gas. Atoms count as bonded within 1.22 times the sum of their covalent radii plus 0.1 Å, and hollows of different stacking aren't told apart.", "search": "The learned potential PET-MAD began 18 scans and 40 guesses with the bonds half made, and refined the lowest, which it also tried at 24 other places. Another learned potential climbed from 32 copies of the lowest tops. DFT tried 5 of the lowest paths, and a lower one may exist. Moves between sites and conformers are taken to be faster than the step. One calculator jumped between all these structures, which is the likely cause of any warning on its trajectory's energy.", "known_errors": ["Against 15 barriers of small molecules on Ru, Rh, Ir and NiAl, derived from measurements (three are those of functionals that match molecular beams, one of them RPBE), the mean absolute error was 0.41 eV (46% of the mean size) in rev-vdW-DF2, 0.50 (55%) in r²SCAN+rVV10, 0.35 (39%) in optB88-vdW and 0.16 (18%) in RPBE. On average rev-vdW-DF2 put the 7 from the gas 0.56 eV (77%) too low, the 5 splittings on the surface 0.29 eV (31%) too low and the 3 recombinations 0.28 eV (22%) too high. In rev-vdW-DF2, 29 differences between them of over 0.2 eV (0.87 on average) were 58% off, and 86% had the right sign. So rev-vdW-DF2 missed our pass mark (0.2 eV and 25%, with differences under 50% off and 85% right in sign). RPBE met it. Trends between faces are barely tested. No measured case had a halogen, a precursor or a large ligand, or was on Mo or a silicide.", "In all 26 whole reactions that were checked against tabulated enthalpies (of metal halides, carbonyls and RuO₄), all four methods put the way from the gaseous precursor to the film too far uphill, by a mean 1.6 to 1.9 eV a molecule (47% to 57% of the mean size). Their spread doesn't show this error, and how it's shared among the steps is unknown.", "A random 162 steps were searched again on PET-MAD alone, about three times as hard and from another seed. In rev-vdW-DF2 its top was over 0.1 eV lower (about 14% of a typical barrier) in 24, and that much higher in 11. Only 10 of the lower ones were converged saddles that lead to the products, and those were at most 0.5 eV lower.", "As a test of the program alone, VASP made r²SCAN+rVV10 single points on the same structures for 1099 steps of smaller fragments without spin. Its barriers differed from our DFT code's by a mean 0.004 eV (0.6% of their mean size), and by at most 0.03."], "outcome": "The top is a saddle that was converged on DFT's forces, with a negative curvature along its mode. DFT relaxations from its two sides gave the structures before and after it. Those could stop at 0.05 eV/Å, so either may be a shelf and no true minimum.", "top_above_the_reactants_eV": {"rev-vdW-DF2": 0.31, "r²SCAN+rVV10": 0.34, "optB88-vdW": 0.32, "RPBE": 0.48, "range": "0.17 eV, 47% of their mean size (0.03 eV without RPBE)"}, "reaction_energy_eV": {"rev-vdW-DF2": -0.29, "r²SCAN+rVV10": -0.23, "optB88-vdW": -0.21, "RPBE": -0.13, "range": "0.16 eV, 74% of their mean size (0.08 eV without RPBE)", "signs": "agree"}, "rates": {"about": "By transition-state theory, at kT/h over the highest in free energy of the top and the two sides, with no tunnelling, diffusion or count of equivalent paths. Where two fragments meet, a constant is per site, and is to be multiplied by both coverages. The adsorbate's atoms vibrate harmonically on a rigid slab, with imaginary modes and those under 50 cm⁻¹ raised to that, which understates the entropy of what is loosely bound.", "°C": [200, 300, 400], "forward": {"rev-vdW-DF2_zero_point_change_to_the_top_eV": 0.0, "rev-vdW-DF2_prefactor_over_the_top_at_300_°C_per_s": "7.0e+11", "log10_rate_constant_per_s": {"rev-vdW-DF2": [8.6, 9.1, 9.5], "r²SCAN+rVV10": [8.2, 8.8, 9.3], "optB88-vdW": [8.4, 9.0, 9.4], "RPBE": [6.8, 7.7, 8.3], "range": [1.8, 1.4, 1.2], "range_without_RPBE": [0.4, 0.3, 0.2]}}, "backward": {"rev-vdW-DF2_zero_point_change_to_the_top_eV": 0.04, "rev-vdW-DF2_prefactor_over_the_top_at_300_°C_per_s": "1.8e+11", "log10_rate_constant_per_s": {"rev-vdW-DF2": [4.5, 5.7, 6.4], "r²SCAN+rVV10": [4.7, 5.8, 6.6], "optB88-vdW": [5.2, 6.2, 6.9], "RPBE": [4.4, 5.5, 6.3], "range": [0.8, 0.7, 0.6], "range_without_RPBE": [0.7, 0.5, 0.5]}}}, "in_rev-vdW-DF2": {"apart": {"Al(CH3)3Cl*": "C to 1 Al; Cl to 1 Al", "Al(CH3)2Cl*": "Al to 4 Al and 1 Ti; Cl to 2 Al", "CH3*": "C to 1 Al"}, "along_the_path": {"before": {"eV_against_the_top_on_the_structures_mesh": -0.12, "parting_Al1–C6_Å": 2.14, "bonded": "C to 1 Al; Cl to 1 Al"}, "top": {"eV_against_the_top_on_the_structures_mesh": 0.0, "parting_Al1–C6_Å": 2.29, "bonded": "Al to 1 Al; C to 1 Al; Cl to 1 Al"}, "after": {"eV_against_the_top_on_the_structures_mesh": -0.65, "parting_Al1–C6_Å": 3.35, "bonded": "Al to 3 Al and 1 Ti; C to 1 Al; Cl to 1 Al"}}, "at_the_top": {"bonds_to_the_slab_Å": {"Al1–Al(s)": [2.96], "C6–Al(s)": [2.15], "Cl14–Al(s)": [2.3]}, "own_bonds_Å": {"Al1–C2": 1.97, "Al1–C6": 2.29, "Al1–C10": 1.97, "Al1–Cl14": 2.52}, "bader_charge_e": -0.98, "bader_charges_e": {"Al1": 2.19, "C2": -0.71, "C6": -0.88, "C10": -0.69, "Cl14": -0.87}, "work_function_eV": {"clean": 4.3, "with_it": 4.38}, "largest_move_of_a_slab_atom_Å": 0.25, "wavenumbers_cm-1": "47i 39 54 62 86 99 121 145 149 162 177 210 255 263 283 358 532 572 600 637 670 686 701 715 1180 1185 1199 1368 1390 1395 1398 1404 1406 2879 2917 2920 2923 2985 2991 2997 3015 3031", "structure_Å": "Al1 0.00 0.00 2.78; C2 -1.91 0.16 3.24; H3 -2.44 -0.80 3.25; H4 -1.99 0.60 4.25; H5 -2.44 0.83 2.55; C6 0.23 -2.22 2.28; H7 1.25 -2.48 2.60; H8 -0.20 -3.13 1.83; H9 -0.40 -2.09 3.18; C10 1.65 -0.02 3.85; H11 1.73 -0.93 4.47; H12 2.54 0.01 3.20; H13 1.70 0.86 4.51; Cl14 0.31 2.47 2.40; Al(s) 0.22 -1.53 0.25; Al(s) 0.22 2.77 0.12"}}, "run_times": ["a search for a fragment's poses with the learned potential PET-MAD (98 atoms): 762 s on 16 vCPUs (AMD EPYC).", "a search for a step's saddles with the learned potential PET-MAD (98 atoms): 1,145 s on 16 vCPUs (AMD EPYC).", "rev-vdW-DF2 search for a saddle and its ends in our DFT code, with the learned potential PET-MAD choosing the steps, 2 runs (98 atoms): 1,186 to 3,558 s each on 16 vCPUs (Intel Xeon).", "rev-vdW-DF2 relaxation of a slab in our DFT code (84 atoms): 22 s on 16 vCPUs (AMD EPYC).", "rev-vdW-DF2 single point on a slab in our DFT code, with a search for lower electronic states, 3 runs (84 to 98 atoms): 15 to 641 s each on 16 vCPUs (AMD EPYC, Intel Xeon).", "r²SCAN+rVV10 single point on a slab in our DFT code, with a search for lower electronic states, 2 runs (84 to 98 atoms): 85 to 188 s each on 16 vCPUs (AMD EPYC, Intel Xeon).", "optB88-vdW single point on a slab in our DFT code, with a search for lower electronic states, 2 runs (84 to 98 atoms): 29 to 46 s each on 16 vCPUs (AMD EPYC).", "RPBE single point on a slab in our DFT code, with a search for lower electronic states, 2 runs (84 to 98 atoms): 21 to 33 s each on 16 vCPUs (AMD EPYC).", "searches for saddles and their ends with a learned potential, and not DFT (98 atoms): 25 s on one shared H100.", "rev-vdW-DF2 force constants of an adsorbate by finite differences in our DFT code, 3 runs (98 atoms): 349 to 2,619 s each on 16 vCPUs (AMD EPYC, Intel Xeon)."]}